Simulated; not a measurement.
{"formula": "Al4Sb3As", "space_group": "P-43m", "property": "a dopant's or impurity's charge states, levels and formation energy", "of": {"defect": "Zn on Al's site"}, "series": ["Guests on Al's site in Al4Sb3As (P-43m)", "Zn on Al's site in different crystals"], "results": {"r²SCAN+rVV10": {"method": {"name": "r²SCAN+rVV10 supercell at one k-point, searched from several starting structures in PBEsol, corrected for its size, and set against HSE06's band edges, with the energies of the states that are stable or nearly so from a larger supercell of 96 atoms at four k-points", "program": "VASP 6.6.1 for the supercells and the alignment of the band edges, and our DFT code for the host's permittivities, gap in HSE06 and competing phases, with our own scripts for the search, the relaxations and the size correction", "known_error": "As it's run here, 23 levels of single acceptors were 0.20 eV from measured ones on average, or 48% of their mean depth, and mostly too deep. It gave no value for 1 more, which may be the harder ones. The tests of the method as it's run here weren't blind: the calculation, and our rules for which values count, were refined after results on those cases had been seen, though nothing was fitted to them. With earlier builds and no larger supercell, a blind test missed our pass mark on 15 acceptors, whose depths were 0.20 eV from measured ones on average (75% of the mean depth), and mostly too large. Formation energies were checked only for 8 interstitial 3d metals in Si, and were 0.43 eV (16%) from measured ones on average, and mostly too low.", "formation_energies": "They are VASP's, all raised by 0.02 eV, which is our DFT code's difference from it on single points at a charge of −1, each with its own elements. That is because VASP's PAW files here are lighter."}, "values": {"host_band_gap_in_HSE06_eV": 1.42, "stable_charges": [0, -1], "transition_levels": [{"charges": "0/-1", "above_valence_band_eV": 0.13, "below_conduction_band_eV": 1.29, "kind": "probably a shallow acceptor"}], "formation_energy_with_fermi_level_at_valence_band_top_eV": {"0": 0.77, "-1": 0.9}, "formation_energy_with_fermi_level_in_mid_gap_eV": 0.19, "growth_for_these_energies": {"favours_the_defect": "most", "chemical_potentials_from_elements_at_0_K_eV": {"Zn": 0.0, "Al": -0.37}, "in_equilibrium_with": ["the phases into which the crystal would decompose, in its place", "solid ZnSb from the Materials Project", "solid AlSb from the Materials Project"]}, "unpaired_electrons": {"0": 1, "-1": 0}}, "bader_charges": {"method": "Bader's partition of r²SCAN+rVV10's density in our DFT code, on VASP's structures and spins, in units of e. They are usually much smaller than formal charges.", "by_the_cell's_charge": {"0": {"guest": 0.4, "atom_that_it_replaces": 1.91, "nearest_neighbours": [{"element": "Sb", "count": 3, "mean_charge": -1.48, "in_the_perfect_crystal": -1.87}, {"element": "As", "count": 1, "mean_charge": -1.77, "in_the_perfect_crystal": -2.03}]}, "−1": {"guest": 0.41, "atom_that_it_replaces": 1.91, "nearest_neighbours": [{"element": "Sb", "count": 3, "mean_charge": -1.61, "in_the_perfect_crystal": -1.87}, {"element": "As", "count": 1, "in_the_perfect_crystal": -2.03}]}}}, "second_code": {"method": "Our DFT code repeated the stable states in r²SCAN+rVV10 as single points on VASP's structures and spins, with its own PAW files and its own energies of the elements. It then searched each for a lower electronic state, with the spin free and the atoms held. The structures, the band edges, any change in a larger supercell and any hydrogen-like estimate are taken from the first calculation, so those aren't checked.", "levels_above_valence_band": {"(0/−1)": {"VASP_eV": 0.13, "dft_eV": 0.13, "difference_as_percent_of_the_gap": -0.1}}, "formation_energy_from_the_elements_in_mid_gap": {"VASP_eV": 0.53, "dft_eV": 0.56, "difference_as_percent": 4.3}, "search_by_charge": {"0": "It found no state more than 0.05 eV lower.", "−1": "It found no state more than 0.05 eV lower."}}}, "HSE06": {"method": {"name": "HSE06 supercell at one k-point, with the atoms relaxed from where r²SCAN+rVV10 left them after a search in PBEsol, and corrected for its size, with r²SCAN+rVV10's changes of energy in a larger supercell of 96 atoms at four k-points", "program": "Our DFT code, after the semilocal runs in VASP 6.6.1, with our own scripts for the search, the relaxations and the size correction", "known_error": "As it's run here, 22 levels of single acceptors were 0.12 eV from measured ones on average, or 29% of their mean depth. It gave no value for 2 more, which may be the harder ones. The tests of the method as it's run here weren't blind: the calculation, and our rules for which values count, were refined after results on those cases had been seen, though nothing was fitted to them."}, "values": {"host_band_gap_eV": 1.42, "stable_charges": [0, -1], "transition_levels": [{"charges": "0/-1", "above_valence_band_eV": 0.25, "below_conduction_band_eV": 1.18, "doubt": "Its hole may be widely spread, which in so small a cell makes it too deep"}]}}, "DD-RSH-CAM": {"method": {"name": "DD-RSH-CAM supercell at one k-point, with the atoms relaxed from where r²SCAN+rVV10 left them after a search in PBEsol, and corrected for its size, with r²SCAN+rVV10's changes of energy in a larger supercell of 96 atoms at four k-points", "program": "Our DFT code, after the semilocal runs in VASP 6.6.1, with our own scripts for the search, the relaxations and the size correction", "known_error": "As it's run here, 20 levels of single acceptors were 0.53 eV from measured ones on average, or 122% of their mean depth, and mostly too deep. We count that as a miss. It gave no value for 4 more, which may be the harder ones. The tests of the method as it's run here weren't blind: the calculation, and our rules for which values count, were refined after results on those cases had been seen, though nothing was fitted to them."}, "values": {"host_band_gap_eV": 1.47, "stable_charges": [0, -1], "transition_levels": [{"charges": "0/-1", "above_valence_band_eV": 0.31, "below_conduction_band_eV": 1.16, "doubt": "Its hole may be widely spread, which in so small a cell makes it too deep"}]}}}, "formation_energy_from_the_elements_in_mid_gap": {"about": "The guest comes from its element at 0 K, and any atom that it replaces returns to its own, so no compound limits their chemical potentials. The Fermi level is in the middle of HSE06's gap, and each method has its own lowest charge there. The elements have r²SCAN's structures and magnetic orders in each method, but for weak moments and moves worth under 0.05 eV, and any change that r²SCAN found in a larger supercell is added in each. Unless it's noted otherwise, the r²SCAN and rev-vdW-DF2 values are VASP's, shifted by our DFT code's difference from it on single points in r²SCAN. The HSE06 value comes from the same code and supercells as its levels, with no dispersion forces. The rev-vdW-DF2 value comes from single points in VASP on r²SCAN's structures and spins, at each charge within 0.5 eV of the lowest in r²SCAN. HSE06's and rev-vdW-DF2's formation energies haven't been checked against measurements.", "r²SCAN+rVV10": {"program": "VASP, shifted towards our DFT code", "charge": -1, "energy_eV": 0.56}, "HSE06": {"program": "our DFT code", "charge": -1, "energy_eV": 0.48, "by_charge_with_fermi_level_at_valence_band_top_eV": {"0": 0.94, "−1": 1.19}}, "rev-vdW-DF2": {"program": "VASP, shifted towards our DFT code", "charge": -1, "energy_eV": 0.51}, "agreement": {"on_the_sign": "they agree", "spread_eV": 0.08, "spread_as_percent_of_the_mean_size": 15}}, "explaining_quantities": {"about": "These are for the first supercell, and the charges that came out stable, except those whose energy is only an estimate. Each functional relaxes from the last one's structure, and stops once it's predicted to gain under 8 meV more (16 in r²SCAN, after its first step), so distances may be a few hundredths of an Å off its own minimum, or still the last one's. One k-point can split bonds that should be equal, by as much as 6% for a soft centre in a narrow gap, and so a splitting of that size doesn't show a real distortion. A guest's move off its site may be false too. Orbitals are Kohn–Sham ones at the supercell's one k-point, which misses the band edges, and count from that functional's own valence-band top with no correction for the cell's charge, so they aren't transition levels. The nearest atoms needn't all be bonded.", "host_band_edges_on_r²SCAN+rVV10's_structure_with_the_mean_potentials_aligned": {"r²SCAN+rVV10": {"valence_band_top_eV": 0.0, "conduction_band_bottom_eV": 1.13}, "HSE06": {"valence_band_top_eV": -0.26, "conduction_band_bottom_eV": 1.17}}, "host_static_permittivity_in_r²SCAN_principal_values": [11.3, 11.3, 11.3], "r²SCAN+rVV10": {"moments_and_shares": "within VASP's atomic spheres", "nearest_atoms_of_the_replaced_atom_Å": {"As": [2.51], "Sb": [2.65, 2.65, 2.65]}, "by_charge": {"0": {"nearest_atoms_Å": {"As": [2.45], "Sb": [2.61, 2.63, 2.71]}, "guest_off_its_site_Å": 0.1, "largest_move_of_a_host_atom_Å": 0.08, "the_cell's_moment_μB": 1, "moment_on_the_guest_μB": 0.04, "highest_filled_orbital": {"eV": -0.41, "percent_on_the_guest": 4}, "lowest_empty_orbital": {"percent_on_the_guest": 9}}, "-1": {"no_atom_moved_in_this_functional": true, "nearest_atoms_Å": {"As": [2.48], "Sb": [2.6, 2.6, 2.61]}, "guest_off_its_site_Å": 0.01, "largest_move_of_a_host_atom_Å": 0.05, "the_cell's_moment_μB": 0, "highest_filled_orbital": {"eV": -0.31, "percent_on_the_guest": 8}, "lowest_empty_orbital": {"eV": 1.71, "percent_on_the_guest": 1}}}}, "HSE06": {"moments_and_shares": "Hirshfeld's and Voronoi's, in our DFT code", "nearest_atoms_of_the_replaced_atom_Å": {"As": [2.51], "Sb": [2.65, 2.65, 2.65]}, "by_charge": {"0": {"nearest_atoms_Å": {"As": [2.46], "Sb": [2.62, 2.65, 2.75]}, "guest_off_its_site_Å": 0.12, "largest_move_of_a_host_atom_Å": 0.08, "the_cell's_moment_μB": 1, "moment_on_the_guest_μB": 0.08, "highest_filled_orbital": {"eV": -0.43, "percent_on_the_guest": 4}, "lowest_empty_orbital": {"eV": 0.07, "percent_on_the_guest": 10}}, "-1": {"nearest_atoms_Å": {"As": [2.51], "Sb": [2.63, 2.63, 2.63]}, "guest_off_its_site_Å": 0.01, "largest_move_of_a_host_atom_Å": 0.04, "the_cell's_moment_μB": 0, "highest_filled_orbital": {"eV": -0.35, "percent_on_the_guest": 8}, "lowest_empty_orbital": {"eV": 2.04, "percent_on_the_guest": 1}}}}, "DD-RSH-CAM": {"moments_and_shares": "Hirshfeld's and Voronoi's, in our DFT code", "nearest_atoms_of_the_replaced_atom_Å": {"As": [2.51], "Sb": [2.65, 2.65, 2.65]}, "by_charge": {"0": {"nearest_atoms_Å": {"As": [2.48], "Sb": [2.64, 2.67, 2.77]}, "guest_off_its_site_Å": 0.12, "largest_move_of_a_host_atom_Å": 0.08, "the_cell's_moment_μB": 1, "moment_on_the_guest_μB": 0.07, "highest_filled_orbital": {"eV": -0.43, "percent_on_the_guest": 4}, "lowest_empty_orbital": {"eV": 0.18, "percent_on_the_guest": 9}}, "-1": {"nearest_atoms_Å": {"As": [2.52], "Sb": [2.65, 2.65, 2.65]}, "guest_off_its_site_Å": 0.02, "largest_move_of_a_host_atom_Å": 0.04, "the_cell's_moment_μB": 0, "highest_filled_orbital": {"eV": -0.34, "percent_on_the_guest": 8}, "lowest_empty_orbital": {"eV": 2.09, "percent_on_the_guest": 1}}}}}, "structure": {"host": {"relaxed_in": "r²SCAN+rVV10", "relaxed_by": "our DFT code", "cell": {"a": 6.035}, "sites": [["Al", "4e", 0.2401, 0.2401, 0.2401], ["Sb", "3c", 0, 0.5, 0.5], ["As", "1a", 0, 0, 0]], "starting_structure": "an ordered model of a disordered alloy, made by putting other elements into a structure from the Materials Project or the Crystallography Open Database and relaxing it with the learned potential PET-OMat"}, "defect_in_r²SCAN+rVV10": {"supercell_vectors_Å": [[-6.035, -6.035, 6.035], [-6.035, 6.035, 6.035], [-6.035, 0.0, -12.07]], "the_16_nearest_atoms_from_the_guest_by_charge_Å": {"0": [["As", -1.38, -1.46, -1.41], ["Sb", -1.33, 1.54, 1.63], ["Sb", 1.67, 1.52, -1.34], ["Sb", 1.66, -1.4, 1.62], ["Al", -2.82, -0.01, -2.83], ["Al", -2.82, -2.88, 0.03], ["Al", 0.05, -2.88, -2.84], ["Al", -2.79, 3.13, 0.08], ["Al", 0.09, 3.13, -2.8], ["Al", -2.82, 0.04, 3.2], ["Al", 0.04, -2.84, 3.18], ["Al", 3.23, 0.01, -2.84], ["Al", 3.21, -2.86, 0.03], ["Al", 0.07, 3.14, 3.19], ["Al", 3.22, 3.16, 0.04], ["Al", 3.23, 0.02, 3.21]], "-1": [["As", -1.43, -1.43, -1.43], ["Sb", -1.4, 1.56, 1.55], ["Sb", 1.55, 1.55, -1.4], ["Sb", 1.55, -1.41, 1.55], ["Al", -2.87, -2.88, -0.03], ["Al", -2.87, -0.02, -2.88], ["Al", -0.02, -2.88, -2.88], ["Al", -2.87, 0.04, 3.13], ["Al", 3.13, -2.87, 0.03], ["Al", 3.13, 0.04, -2.87], ["Al", 0.03, -2.88, 3.13], ["Al", -2.87, 3.14, 0.03], ["Al", 0.04, 3.14, -2.88], ["Al", 3.13, -0.02, 3.14], ["Al", 3.14, 3.14, -0.03], ["Al", -0.03, 3.14, 3.14]]}}}, "notes": {"on all the methods": ["Charges from +3 to −1 were calculated, in a supercell of 48 atoms whose images lie 10.5 Å apart. There, at one mean-value k-point, away from Γ, VASP relaxed 29 defect structures with PBEsol, and then, with r²SCAN+rVV10, the best at each charge that the defect held. A relaxation stops, often at its first step in the second functional, once it is predicted to gain under 4 meV more in the first or 8 meV in the second (16 after its first step), and that gain is counted. One that runs out of steps may have up to 50 meV left. The size correction (after Kumagai and Oba) uses a static permittivity of 11.3. Of the structures in PBEsol, 8 began from random distortions, at charges of 0 and −1. Where PBEsol left other forms near the best there, the lowest few were relaxed in r²SCAN+rVV10 too. That stage found no clearly lower state that is counted.", "Only the nearest neighbours are listed, so longer bonds may be left out.", "Every value leaves out spin–orbit coupling, which in r²SCAN+rVV10 narrows the host's gap by 0.18 eV (16%).", "The host was relaxed with its symmetry kept. On a coarser k-mesh that both codes took, VASP's gap with the supercell's PAW files differs from our DFT code's in HSE06 by +0.018 eV (+1.3%), and in DD-RSH-CAM by +0.088 eV (+6.0%). The conduction-band bottom is set by our DFT code's gap, so depths below it from VASP's cells would change by as much against VASP's own.", "DD-RSH-CAM's share of exact exchange comes from the electronic permittivity in r²SCAN, and wasn't made self-consistent. Fitted to the screening in the random-phase approximation on r²SCAN's bands, its inverse range is 1.16 Å⁻¹.", "The search can still miss a lower structure. In 91 settled defects of a random sample, twelve further random starting structures at each charge that they held lowered the least energy at some Fermi level by over 0.1 eV in 11, in r²SCAN's first supercell. The median of those falls was 0.4 eV (17% of the gap), and the largest 1.9 eV. Counting unstable charges too, 27 of 424 states fell by over 0.1 eV. This record's values include no such further random structures.", "To scale any error here, 0.1 eV is 7% of this crystal's gap in HSE06. The tests and other runs of ours that the methods' notes cite mostly used earlier builds of the programs."], "on r²SCAN+rVV10": ["Aligned by the mean electrostatic potential, HSE06's valence-band top lies 0.26 eV below r²SCAN+rVV10's, and its conduction-band bottom 0.04 eV above r²SCAN+rVV10's, whose gap is 1.13 eV with the supercell's settings. Unless it is said below, a deep level stays put while those edges move, so its depth changes by that edge's shift.", "With r²SCAN+rVV10, VASP also relaxed the states that are stable or nearly so in a larger supercell, of 96 atoms whose images lie 14.8 Å apart, and corrected them likewise. That changed their energies by −0.29 eV at 0 and 0.00 eV at −1. In that cell they and the perfect crystal were last relaxed with four k-points in place of one, which by itself changed their energies by up to 0.01 eV, except that a state with a trapped or a widely spread carrier kept one, and takes that change from a state without it. The results include those changes, while the structures are the first cell's. Any other charge takes the change of the nearest one that was repeated. Counting from the valence-band top, the first cell alone gave (0/−1) shallow, about 0.059 eV from the valence-band top by a hydrogen-like model.", "At a charge of 0 the hole has a wide orbital made of the band's own states, so that hole's energy is counted from the valence-band top, and moves with it from r²SCAN to HSE06.", "At a charge of −1, it has 1 As at 2.48 Å and 3 Sb at 2.60 Å, where Al had 1 As at 2.51 Å and 3 Sb at 2.65 Å. At a charge of 0, with one unpaired electron and 44% of the atoms' spin on two Sb, it has 1 As at 2.45 Å and 3 Sb at 2.61 to 2.71 Å, where Al had 1 As at 2.51 Å and 3 Sb at 2.65 Å.", "These energies put the crystal 26 meV per atom above its competing phases of other formulas, which is within the functional's error, so it is taken as level with them, which narrows the chemical potentials' range or fixes them.", "With the Fermi level at the valence-band top, the formation energy is 1.24 eV at a charge of +1. By these runs that charge is never stable, and in a larger cell the defect may not keep it.", "With the Fermi level less than 0.52 eV below the conduction-band bottom its energy is below zero, so it would form until it had pushed the Fermi level back.", "The level (0/−1) is probably shallow, since nearly all of its depth is the correction for the cell's size.", "The chemical potentials rest on energies at 0 K in r²SCAN+rVV10, by our DFT code, of the elements, the host and any competing phases, each relaxed within its symmetry and searched for lower magnetic states in small cells. Those phases were picked from lists of known and predicted crystals by earlier calculations and learned potentials' estimates, so one may have been missed. Unmeasured cells that seem to be only the host with a little of the guest weren't counted.", "The formation energy depends only on the difference between the two chemical potentials, and other pairs may give the same."], "on HSE06": ["Our DFT code then relaxed the perfect cell and four of the defect's structures in HSE06, on the same lattice but without dispersion forces. The perfect cell's atoms moved by up to 0.01 Å, which gained 0.00 eV, and the defect's structures were given the same moves beforehand. The valence-band top and the gap of 1.42 eV are HSE06's by our DFT code for the crystal's own cell, whose atoms were relaxed likewise, but on a k-mesh and with its symmetry kept. That hardly changed the gap.", "A carrier that is widely spread in r²SCAN isn't shown to be localised in the hybrid. In so small a cell such a hole's exchange with itself and the size correction tend to make its level too deep, and it may really be shallow.", "At each structure's end our DFT code searched for a lower electronic state, with the net spin free. The atoms were held in that search, so it can miss a state that is lower only once they have moved. For the states that count it found none more than 0.03 eV lower.", "With r²SCAN+rVV10, VASP also relaxed the states that are stable or nearly so in a larger supercell, of 96 atoms whose images lie 14.8 Å apart, and corrected them likewise. That changed their energies by −0.29 eV at 0 and 0.00 eV at −1. In that cell they and the perfect crystal were last relaxed with four k-points in place of one, which by itself changed their energies by up to 0.01 eV, except that a state with a trapped or a widely spread carrier kept one, and takes that change from a state without it. HSE06 wasn't run in that cell, and its energies at those charges are given the same changes. Any other charge takes the change of the nearest one that was repeated.", "As the Fermi level rises through the gap, the defect's charge goes from 0 to −1. (0/−1) lies 0.25 eV above the valence-band top and 1.18 eV below the conduction-band bottom. No positive state was found to be stable in the gap (though the crossing (+1/0) lies only 0.41 eV inside the valence band).", "Counting from the valence-band top, the study from r²SCAN+rVV10's energies, in the same gap, has (0/−1) at 0.13 eV.", "At a charge of −1, it has 1 As at 2.51 Å and 3 Sb at 2.63 Å, where Al had 1 As at 2.52 Å and 3 Sb at 2.65 Å. At a charge of 0, with one unpaired electron and 44% of the atoms' spin on two Sb, it has 1 As at 2.46 Å and 3 Sb at 2.62 to 2.75 Å, where Al had 1 As at 2.52 Å and 3 Sb at 2.65 Å.", "The defect's own relaxation in HSE06 gained 0.05 eV at +1, 0.02 eV at 0 and 0.01 eV at −1.", "The following capture's numbers are only for information, and aren't settled, since a carrier has a wide orbital, which so small a cell confines. At a charge of 0 the defect can capture an electron from the conduction-band bottom, which frees 1.18 eV. Of that relaxation, 0.02 eV is the correction for the cell's size, mostly for the ions' polarisation beyond it. The motion and its forces are only those within the cell. By the forces that set off that motion, the phonons' mean energy is 28 meV, and so the Huang–Rhys factor is 5.5. That makes the band 0.15 eV wide at half its height in the cold, and 0.22 eV at 300 K. The two states' parabolas cross 1.7 eV up, which is the classical barrier to capture without light. Any error in HSE06's gap passes into these energies.", "The search can miss holes that are trapped on separate anions, and the hybrid was given a further start for them only where its notes say so, on one choice of atoms. So a state with several holes may lie lower than any here, by some tenths of an eV or more, which would move or add levels on the valence band's side."], "on DD-RSH-CAM": ["Our DFT code then relaxed the perfect cell and four of the defect's structures in DD-RSH-CAM, on the same lattice but without dispersion forces. The perfect cell's atoms hardly moved. The valence-band top and the gap of 1.47 eV are DD-RSH-CAM's by our DFT code for the crystal's own cell, whose atoms were relaxed likewise, but on a k-mesh and with its symmetry kept. That hardly changed the gap. DD-RSH-CAM's share of exact exchange falls from 100% at short range to 10% at long range, which is the inverse of the crystal's electronic permittivity, and is half way between at 0.4 Å.", "A carrier that is widely spread in r²SCAN isn't shown to be localised in the hybrid. In so small a cell such a hole's exchange with itself and the size correction tend to make its level too deep, and it may really be shallow.", "At each structure's end our DFT code searched for a lower electronic state, with the net spin free. The atoms were held in that search, so it can miss a state that is lower only once they have moved. For the states that count it found none more than 0.03 eV lower.", "With r²SCAN+rVV10, VASP also relaxed the states that are stable or nearly so in a larger supercell, of 96 atoms whose images lie 14.8 Å apart, and corrected them likewise. That changed their energies by −0.29 eV at 0 and 0.00 eV at −1. In that cell they and the perfect crystal were last relaxed with four k-points in place of one, which by itself changed their energies by up to 0.01 eV, except that a state with a trapped or a widely spread carrier kept one, and takes that change from a state without it. DD-RSH-CAM wasn't run in that cell, and its energies at those charges are given the same changes. Any other charge takes the change of the nearest one that was repeated.", "As the Fermi level rises through the gap, the defect's charge goes from 0 to −1. (0/−1) lies 0.31 eV above the valence-band top and 1.16 eV below the conduction-band bottom. No positive state was found to be stable in the gap (though the crossing (+1/0) lies only 0.34 eV inside the valence band).", "Counting from the valence-band top, the study from r²SCAN+rVV10's energies, in HSE06's gap of 1.4 eV, has (0/−1) at 0.13 eV. That puts (0/−1) 1.29 eV below HSE06's conduction-band bottom.", "At a charge of −1, it has 1 As at 2.52 Å and 3 Sb at 2.65 Å, where Al had 1 As at 2.51 Å and 3 Sb at 2.65 Å. At a charge of 0, with one unpaired electron and 43% of the atoms' spin on two Sb, it has 1 As at 2.48 Å and 3 Sb at 2.64 to 2.77 Å, where Al had 1 As at 2.51 Å and 3 Sb at 2.65 Å.", "The defect's own relaxation in DD-RSH-CAM gained 0.07 eV at +1, 0.03 eV at 0 and 0.03 eV at −1.", "The following capture's numbers are only for information, and aren't settled, since a carrier has a wide orbital, which so small a cell confines. At a charge of 0 the defect can capture an electron from the conduction-band bottom, which frees 1.16 eV. Of that relaxation, 0.02 eV is the correction for the cell's size, mostly for the ions' polarisation beyond it. The motion and its forces are only those within the cell. By the forces that set off that motion, the phonons' mean energy is 28 meV, and so the Huang–Rhys factor is 5.2. That makes the band 0.15 eV wide at half its height in the cold, and 0.21 eV at 300 K. The two states' parabolas cross 1.8 eV up, which is the classical barrier to capture without light. Any error in DD-RSH-CAM's gap passes into these energies.", "The search can miss holes that are trapped on separate anions, and the hybrid was given a further start for them only where its notes say so, on one choice of atoms. So a state with several holes may lie lower than any here, by some tenths of an eV or more, which would move or add levels on the valence band's side."]}, "run_times": ["HSE06 single point, with a search for lower states, in our DFT code, 2 runs (48 atoms): 87 to 107 s each on 8 vCPUs (AMD EPYC, Intel Xeon).", "HSE06 relaxation, with a search for lower states, in our DFT code (48 atoms): 15 s on one H200.", "HSE06 band edges of the host in our DFT code (8 atoms): 7 s on 16 vCPUs (AMD EPYC).", "HSE06 relaxation of the host's own cell in our DFT code (8 atoms): 12 s on 8 vCPUs (Intel Xeon).", "HSE06 band edges of the host in our DFT code (8 atoms): 7 s on 8 vCPUs (AMD EPYC).", "HSE06 relaxation, with a search for lower states, in our DFT code, 4 runs (48 atoms): 170 to 1,567 s each on 8 vCPUs (AMD EPYC, Intel Xeon).", "DD-RSH-CAM single point, with a search for lower states, in our DFT code, 2 runs (48 atoms): 124 to 231 s each on 8 vCPUs (AMD EPYC, Intel Xeon).", "DD-RSH-CAM relaxation, with a search for lower states, in our DFT code, 5 runs (48 atoms): 78 to 1,408 s each on 8 vCPUs (AMD EPYC, Intel Xeon).", "DD-RSH-CAM band edges of the host in our DFT code (8 atoms): 8 s on 16 vCPUs (AMD EPYC).", "DD-RSH-CAM relaxation of the host's own cell in our DFT code (8 atoms): 22 s on 8 vCPUs (Intel Xeon).", "DD-RSH-CAM band edges of the host in our DFT code (8 atoms): 44 s on 8 vCPUs (Intel Xeon).", "HSE06 single point of a reference in our DFT code, 2 runs (1 to 2 atoms): 11 to 15 s each on 8 vCPUs (AMD EPYC).", "r²SCAN+rVV10 single point, with a search for lower states, in our DFT code, 3 runs (48 atoms): 77 to 94 s each on 8 vCPUs (Intel Xeon).", "r²SCAN+rVV10 single point of a reference in our DFT code, 2 runs (1 to 2 atoms): 4 s each on 8 vCPUs (AMD EPYC)."]}